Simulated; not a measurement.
{"formula": "Sc6AlSi2", "space_group": "Immm", "property": "magnetic ground state among collinear orders", "method": {"name": "r²SCAN", "program": "dft", "known_error": "On metals with no moment on V to Ni or in an f shell in our tests, it told rightly whether a magnet has a net moment or is an antiferromagnet in 4 of 7, gave moments to 7 of 18 that have no magnetic order, and made weak magnets' moments several times too large. Its competing phases and elements may have used any of our builds. Put on one zero, their energies agreed within 0.13 meV per atom in nine of ten, but about one magnetic run in fifty ended in another state."}, "notes": ["The moments are spins alone, and a site's is that within a sphere whose radius is about 0.4 of its atom's shortest bond.", "A label such as Sc1 counts that element's sites, in the structure's order."], "caution": "Some of these results are doubtful; see the notes after them.", "structure": {"cell": {"a": 8.693, "b": 8.892, "c": 9.661}, "sites": [["Sc", "8l", 0, 0.295, 0.3222], ["Sc", "8m", 0.1975, 0, 0.2478], ["Sc", "8n", 0.1831, 0.276, 0], ["Al", "2a", 0, 0, 0], ["Al", "2c", 0.5, 0.5, 0], ["Si", "4e", 0.3474, 0, 0], ["Si", "4j", 0.5, 0, 0.378]], "relaxed_in": "r²SCAN", "starting_structure": "a calculated one from the Alexandria database"}, "values": {"magnetic_order": "antiferromagnetic", "kind_of_order_is_decided_in_this_method": false, "net_moment_μB_per_formula_unit": 0.0, "site_moments_μB": {"Sc1": [0.09, -0.09], "Sc2": [0.16, -0.16], "Sc3": [0.15, -0.15], "Al2": [0.05, -0.05]}, "list_of_orders": [{"order": "the ground state's order (spins opposed in all of the Sc2–Sc2 pairs at 4.54 Å)", "energy_meV_per_magnetic_atom": -0.4}, {"order": "parallel spins (0.1 μB on Sc)", "energy_meV_per_magnetic_atom": 0}, {"order": "no moments", "energy_meV_per_magnetic_atom": 2.6}]}, "ground_state": {"method": "r²SCAN", "program": "dft", "energy_above_hull_meV_per_atom": 29}, "notes_on_the_results": {"notes": ["By their coarse meshes of k-points, the list's energies can be several meV off.", "The magnetic order is undecided, since the lowest states are too close to rank with confidence. One of them has a net moment of 1.0 μB per formula unit, and the values are for another. Spins are parallel out to 3.22 Å, and opposed in all of the Sc1–Sc2 pairs at 3.27 Å and in none of the Sc1–Sc3 pairs at 3.31 Å. Only some starts reach its moments, and DFT often gives such a metal moments that the real one lacks, so this one's may not be real.", "This is the lowest state found from ten collinear starts. The list's distances and energies, per Sc, are from rougher runs with fewer k-points, on the structure relaxed from parallel spins. With the full k-points, and relaxed only where that promised a gain, this state lies 0.7 meV per Sc below parallel spins. Relaxing this order promised next to no gain, so its structure is the one to which the parallel start relaxed."]}}